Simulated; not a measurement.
{"formula": "LiCoO2", "space_group": "R-3m", "property": "relaxed structure and ground state", "method": {"name": "PBE+D3", "program": "dft", "in_general": "The crystal is relaxed with density functional theory in a plane-wave PAW code, using PBE+D3, with spin. That is PBE, a GGA functional, with the D3(BJ) correction for dispersion forces. DFT starts from a learned potential's guess (PET-MAD or PET-OMat) where that lies near the starting structure, and from the starting structure too where the guess goes far. A few collinear magnetic orders are tried wherever a moment survives, and the relaxation keeps the starting symmetry unless such an order lowers it. All this is at 0 K, for perfectly ordered crystals, without zero-point energy, spin–orbit coupling or a Hubbard U."}, "structure": {"cell": {"a": 2.827, "c": 13.791}, "sites": [["Li", "3a", 0, 0, 0], ["Co", "3b", 0, 0, 0.5], ["O", "6c", 0, 0, 0.2402]], "relaxed_in": "PBE+D3", "starting_structure": "a measured one from the Crystallography Open Database", "before_relaxation": {"space_group": "R-3m", "cell": {"a": 2.815, "c": 14.052}, "sites": [["Li", "3a", 0, 0, 0], ["Co", "3b", 0, 0, 0.5], ["O", "6c", 0, 0, 0.2397]]}}, "values": {"volume_Å3_per_atom": 7.95, "density_g_per_cm3": 5.11, "formation_energy_eV_per_atom": -1.562, "band_gap_eV": 1.08, "least_direct_gap_eV": 1.12, "magnetic_order": "none"}, "measured": ["Measured at 298 K: a = 2.815 Å and c = 14.052 Å (Lin et al., Crystal Growth & Design, 2012; COD 4505482). The relaxed volume is 1.0% smaller. In the measured cell, the relaxed fractional coordinates put every atom within 0.01 Å of its measured place."], "notes_on_the_results": {"notes": ["Relaxed LiCoO₂: space group R-3m, 4 atoms in the primitive cell, 7.95 Å³ per atom, 5.11 g/cm³", "Neighbours: Li has 6 O at 2.08 Å [LiO₆ octahedron, angles 86 to 94°]. Co has 6 O at 1.92 Å [CoO₆ octahedron, angles 85 to 95°]. O has 3 Co at 1.92 Å and 3 Li at 2.08 Å. The shortest Li–Co distance is 2.82 Å, Li–Li 2.83 Å and Co–Co 2.83 Å.", "Formation energy: −1.562 eV per atom, from bcc Li (space group Im-3m), ferromagnetic hcp Co (space group P6_3/mmc) and O₂ molecules.", "Magnetism: no moments. No lower state came from starting with parallel or opposed spins.", "Band gap (PBE+D3): 1.08 eV, indirect, from a point near k = (0.19, 0.01, 1.22) to a point near k = (0.27, 0, 1.11). At their nearest, the two edges' k-points lie 0.19 Å⁻¹ apart. The least direct gap is 1.12 eV, at a point near k = (0.25, 0, 1.1). Here k is in the reciprocal axes of the conventional cell."]}, "run_times": {"this_calculation": ["PBE+D3 single point, 8 runs: from 1 s (4 atoms, 196 k-points, light settings) to 51 s (8 atoms, 256 k-points, spin-polarised, light settings) on 4 vCPUs, summing to 2.7 min.", "PBE+D3 relaxation (4 atoms, 256 k-points, 6 steps): 3 s on 4 vCPUs (AMD EPYC).", "PBE+D3 single point with band energies, 2 runs (4 atoms, 256 k-points): 1 s (bands at 43 k-points) and 2 s (bands at 182 k-points) on 4 vCPUs (AMD EPYC).", "s-dftd3, D3 dispersion energies at several volumes (4 atoms): 1 s on 4 vCPUs (Intel Xeon).", "Together these used 11 vCPU-minutes."]}}